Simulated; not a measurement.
{"formula": "Cr3V(PO4)6", "space_group": "P1", "property": "electronic permittivity and Born charges", "method": {"name": "HSE06 perturbation theory, with the ions held, on the structure from r²SCAN+U (U = 1 eV on Cr and 1 eV on V), in its magnetic order", "program": "dft", "known_error": "In our tests of HSE06 on 15 magnetic insulators, beside four in which it gave no value or didn't finish, the electronic permittivity was typically 6% from the measured one, and no crystal's mean error was much over 10%, except in two compounds of Eu, whose values were 20 and 51% too high."}, "notes": ["The indices and the reflectance, at normal incidence, hold well below the gap and above the vibrations, and the polarisability is by Clausius and Mossotti's relation. A single permittivity is a mean over directions, and the single index and the reflectance follow from the mean electronic permittivity. The principal indices are listed lowest first, and the birefringence is their spread.", "Tensors have x along a and y in the plane of a and b, and a Born tensor is that of the atom at its site's listed position, with a row for each direction of the field. An element's sites are numbered in the structure's order.", "The structure's stability wasn't tested in HSE06.", "The remaining notes are on the crystal's structure and ground state.", "r²SCAN+U can choose the wrong magnetic order, or give one to a crystal that really has none.", "With a U, an order of the d orbitals can distort a crystal far more than it really does."], "caution": "Some of these results are doubtful; see the notes after them.", "values": {"electronic_permittivity": 5.3, "refractive_index": 2.3, "principal_refractive_indices": [2.18, 2.325, 2.399], "birefringence": 0.219, "reflectance_below_the_gap": 0.156, "electronic_polarisability_Å3_per_formula_unit": 58.8, "electronic_permittivity_tensor": [[5.6, -0.26, -0.17], [-0.26, 5.29, -0.27], [-0.17, -0.27, 5.02]], "born_charges_e": [{"site": "Cr1", "mean": 6.18, "tensor": [[5.96, 1.27, -0.17], [-1.31, 6.09, -0.02], [0.26, -0.17, 6.5]]}, {"site": "Cr2", "mean": 6.77, "tensor": [[7.25, 1.17, -0.18], [-0.29, 6.76, 0.67], [-0.12, 0.28, 6.31]]}, {"site": "Cr3", "mean": 6.62, "tensor": [[6.4, 0.26, -0.03], [-0.25, 6.61, -0.89], [-0.14, -0.37, 6.86]]}, {"site": "V", "mean": 7.96, "tensor": [[8.69, 0.06, 0.48], [-0.59, 8.31, -0.22], [-0.56, -0.2, 6.87]]}, {"site": "P1", "mean": 5.62, "tensor": [[5.52, -1.01, 1.02], [1.06, 5.93, 0.39], [2.16, -1.25, 5.42]]}, {"site": "P2", "mean": 5.88, "tensor": [[6.34, -0.97, -0.95], [1.21, 6.27, 0.99], [0.61, 1.88, 5.01]]}, {"site": "P3", "mean": 5.53, "tensor": [[6.16, -0.09, -1.73], [1.66, 4.76, -0.25], [-0.05, 1.41, 5.67]]}, {"site": "P4", "mean": 5.75, "tensor": [[4.96, -1.42, 0.85], [1.76, 7.43, 0.87], [0.8, -2.48, 4.86]]}, {"site": "P5", "mean": 5.92, "tensor": [[6.08, -1.56, 0.16], [0.51, 6.13, -1.79], [-1.88, -0.07, 5.55]]}, {"site": "P6", "mean": 5.74, "tensor": [[7.18, -1.45, -0.05], [-0.03, 5.55, -0.96], [-2.06, -0.44, 4.48]]}, {"site": "O1", "mean": -2.63, "tensor": [[-5.28, 0.15, 1.53], [1.11, -1.26, -0.65], [1.61, -0.11, -1.35]]}, {"site": "O2", "mean": -2.25, "tensor": [[-1.67, -0.3, 0.37], [-0.85, -2.25, 1.24], [0.62, 1.32, -2.83]]}, {"site": "O3", "mean": -2.5, "tensor": [[-1.5, -0.78, -1.01], [-1.16, -2.82, -2.17], [-1.3, -1.67, -3.18]]}, {"site": "O4", "mean": -2.79, "tensor": [[-2.51, 1.85, 1.33], [1.53, -3.87, -1.32], [0.87, -1.68, -2.0]]}, {"site": "O5", "mean": -2.16, "tensor": [[-2.16, 0.08, -0.85], [-0.11, -1.11, 0.12], [-1.85, 0.1, -3.22]]}, {"site": "O6", "mean": -2.48, "tensor": [[-2.43, -2.01, -0.98], [-1.71, -3.42, -1.52], [-0.83, -1.42, -1.6]]}, {"site": "O7", "mean": -2.74, "tensor": [[-1.78, 1.44, -0.65], [1.48, -4.48, 1.52], [-1.04, 1.9, -1.96]]}, {"site": "O8", "mean": -2.79, "tensor": [[-4.01, 0, 2.46], [-0.42, -1.35, 0.14], [1.83, -0.16, -3.02]]}, {"site": "O9", "mean": -2.63, "tensor": [[-3.6, -0.07, 2.63], [-0.86, -0.96, 0.74], [2.28, -0.21, -3.33]]}, {"site": "O10", "mean": -2.27, "tensor": [[-1.42, 1.05, -0.21], [0.87, -4.03, 0.59], [-0.84, 1.93, -1.35]]}, {"site": "O11", "mean": -2.7, "tensor": [[-2.85, -2.29, -0.96], [-1.73, -3.43, -1.09], [-0.81, -1.44, -1.82]]}, {"site": "O12", "mean": -2.5, "tensor": [[-3.25, 0.36, -1.41], [-0.08, -1.53, -0.16], [-1.5, -0.05, -2.71]]}, {"site": "O13", "mean": -2.45, "tensor": [[-2.6, 1.86, 1.08], [1.04, -2.86, -0.68], [1.22, -1.85, -1.88]]}, {"site": "O14", "mean": -2.59, "tensor": [[-1.64, -0.66, -0.96], [-1.5, -3.49, -2.69], [-0.84, -1.11, -2.64]]}, {"site": "O15", "mean": -2.65, "tensor": [[-1.36, -0.11, 0.25], [-1.3, -3.1, 2.0], [1.26, 2.11, -3.5]]}, {"site": "O16", "mean": -2.81, "tensor": [[-5.17, 0.57, 1.54], [0.74, -1.3, -0.15], [2.24, -0.14, -1.97]]}, {"site": "O17", "mean": -2.72, "tensor": [[-2.44, 1.88, -2.03], [1.31, -3.13, 2.3], [-0.62, 1.41, -2.57]]}, {"site": "O18", "mean": -2.73, "tensor": [[-4.62, 0.07, -1.69], [-0.48, -1.76, -0.28], [-1.89, 0.26, -1.8]]}, {"site": "O19", "mean": -2.81, "tensor": [[-1.88, -0.89, 0.43], [-1.59, -4.56, 1.83], [0.98, 1.82, -2.0]]}, {"site": "O20", "mean": -2.38, "tensor": [[-1.73, 0.77, 0.78], [0.43, -2.49, -1.05], [0.8, -1.5, -2.92]]}, {"site": "O21", "mean": -2.71, "tensor": [[-2.3, -1.58, 0.69], [-1.33, -4.02, 1.43], [1.16, 1.85, -1.8]]}, {"site": "O22", "mean": -2.37, "tensor": [[-1.87, 1.28, 1.3], [0.46, -2.42, -1.16], [0.83, -1.42, -2.82]]}, {"site": "O23", "mean": -2.71, "tensor": [[-4.66, -0.25, -1.51], [-0.6, -1.29, -0.35], [-2.51, 0.05, -2.18]]}, {"site": "O24", "mean": -2.6, "tensor": [[-1.81, 1.32, -1.54], [1.06, -2.91, 2.58], [-0.71, 1.42, -3.08]]}]}, "structure": {"cell": {"a": 8.207, "b": 8.228, "c": 8.561, "alpha": 61.3, "beta": 89.78, "gamma": 60.1}, "sites": [["Cr", "1a", 0, 0, 0], ["Cr", "1a", 0.2204, 0.5629, 0.6509], ["Cr", "1a", 0.717, 0.5733, 0.1379], ["V", "1a", 0.4931, 0.0106, 0.4843], ["P", "1a", 0.1074, 0.5078, 0.3139], ["P", "1a", 0.328, 0.7803, 0.8225], ["P", "1a", 0.3857, 0.7873, 0.3171], ["P", "1a", 0.6048, 0.0683, 0.8219], ["P", "1a", 0.8279, 0.0641, 0.3177], ["P", "1a", 0.8888, 0.5069, 0.8222], ["O", "1a", 0.09, 0.4586, 0.7913], ["O", "1a", 0.1205, 0.6832, 0.1479], ["O", "1a", 0.1675, 0.483, 0.4955], ["O", "1a", 0.1765, 0.9514, 0.8623], ["O", "1a", 0.1881, 0.9675, 0.1628], ["O", "1a", 0.2576, 0.6475, 0.8074], ["O", "1a", 0.2588, 0.2816, 0.3364], ["O", "1a", 0.3527, 0.9137, 0.6347], ["O", "1a", 0.3547, 0.6605, 0.5054], ["O", "1a", 0.4541, 0.287, 0.8086], ["O", "1a", 0.4604, 0.9155, 0.3409], ["O", "1a", 0.5279, 0.6113, 0.9755], ["O", "1a", 0.5399, 0.6128, 0.2867], ["O", "1a", 0.5439, 0.0897, 0.6403], ["O", "1a", 0.5941, 0.8868, 0.9871], ["O", "1a", 0.6234, 0.1157, 0.34], ["O", "1a", 0.7262, 0.7222, 0.6412], ["O", "1a", 0.8069, 0.0298, 0.8454], ["O", "1a", 0.8366, 0.2613, 0.2746], ["O", "1a", 0.8431, 0.024, 0.1593], ["O", "1a", 0.875, 0.3159, 0.8546], ["O", "1a", 0.8851, 0.5372, 0.9836], ["O", "1a", 0.9021, 0.5493, 0.2887], ["O", "1a", 0.9845, 0.8568, 0.5025]], "relaxed_in": "r²SCAN+U (U = 1 eV on Cr and 1 eV on V)", "starting_structure": "a calculated one from the Materials Project"}, "ground_state": {"method": "r²SCAN+U", "program": "dft", "energy_above_hull_meV_per_atom": 61, "magnetic_order": "ferromagnetic"}, "notes_on_the_results": {"notes": ["Where the gap without exact exchange is narrow or closed, as it is here, HSE06's electronic permittivity can be far off.", "The remaining notes are on the crystal's structure and ground state.", "The crystal's relaxation began in space group R3 with 34 atoms in the primitive cell, and didn't keep that symmetry.", "In our tests on oxides of tetravalent or pentavalent Cr, so narrow a gap in r²SCAN with a U was typically a quarter of HSE06's. So it may be several times too narrow, though the only one that we could set against measurement was too wide."]}, "run_times": {"this_property": ["HSE06 single point (34 atoms, 3×3×3 k-mesh, spin-polarised): 26 min on 16 vCPUs (Intel Xeon).", "HSE06 DFPT permittivity and Born charges with their ground state (34 atoms, 3×3×3 k-mesh, further k-points of its own for the field's response, spin-polarised): 38 min on 32 vCPUs (Intel Xeon).", "Together these used 27 vCPU-hours."]}}